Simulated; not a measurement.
{"formula": "RbCr3O8", "space_group": "C2/m", "property": "quasiparticle band gap", "method": {"name": "G₀W₀ from r²SCAN, without phonons or spin–orbit coupling", "program": "VASP 6.6.1", "known_error": "In our tests on 16 magnetic insulators of 3d metals, G₀W₀ from r²SCAN missed the measured gap, mostly an optical one, by 0.35 eV on average and by 1.1 at worst, and was usually too narrow."}, "notes": ["The d orbitals of Cr are filled as in the ground state, but neither r²SCAN nor G₀W₀ has a U.", "Whether the gap is direct is judged in the zone of the magnetic cell, which is twice as large as the crystal's primitive cell and folds its bands.", "Excitations within a partly filled d shell can absorb light far below this gap.", "VASP gives the quasiparticle levels, in the ground state's magnetic order, and our own scripts extrapolate them in k-points and basis and interpolate them between k-points.", "The remaining notes are on the crystal's structure and ground state.", "r²SCAN+U can choose the wrong magnetic order, or give one to a crystal that really has none."], "values": {"band_gap_eV": 2.79, "gap_type": "indirect, but nearly direct", "least_direct_gap_eV": 2.91, "numerical_error_eV": 0.2, "band_gap_with_spin_orbit_eV": null, "band_gap_in_r²SCAN_eV": 1.57, "quasiparticle_weight_at_valence_top": 0.67, "quasiparticle_weight_at_conduction_bottom": 0.69}, "structure": {"cell": {"a": 8.614, "b": 5.451, "c": 8.017, "beta": 95.83}, "sites": [["Rb", "2a", 0, 0, 0], ["Cr", "2c", 0, 0, 0.5], ["Cr", "4i", 0.3754, 0, 0.6953], ["O", "4i", 0.2248, 0, 0.5534], ["O", "4i", 0.323, 0, 0.8809], ["O", "8j", 0.0176, 0.2496, 0.3273]], "relaxed_in": "r²SCAN+U (U = 1 eV on Cr)", "starting_structure": "a calculated one from the Materials Project"}, "ground_state": {"method": "r²SCAN+U", "program": "our DFT code", "energy_above_hull_meV_per_atom": 0, "band_gap_eV": 1.92, "magnetic_order": "antiferromagnetic"}, "notes_on_the_results": {"notes": ["By their charge within the atoms' spheres, the states at the top are 65% Cr d and 23% O p, and those at the bottom 74% Cr d and 14% O p. In these runs r²SCAN's own gap is 1.57 eV. The electrons' permittivity ε∞, in the RPA on r²SCAN's orbitals, is 3.8 on the finest mesh. The quasiparticles' weights Z are 0.67 at the top and 0.69 at the bottom.", "Convergence: meshes of 8 and 12 k-points, with the screening and the empty bands cut off at 100 eV, put the two edge states 3.09 eV apart. Extrapolating the mesh changes that by +0.02 eV, and extrapolating the basis by −0.32 eV. These steps are numerical, and only their sum is G₀W₀'s gap. The basis's effect was found on a coarse mesh, in the chemical cell with parallel spins, with cutoffs of up to 320 eV, and carried to these states by a fit on their orbitals. The gap's numerical error is about ±0.20 eV, mostly from the basis.", "What spin–orbit coupling adds couldn't be calculated."]}, "run_times": {"this_property": ["Our DFT code, r²SCAN+U single point with band energies (24 atoms, 120 k-points, bands at 5 k-points, spin-polarised): 19 s on 16 vCPUs (AMD EPYC)."]}}